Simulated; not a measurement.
{"formula": "KLiCrO4", "space_group": "Pna2_1", "property": "spin–orbit splittings at the band edges", "method": {"name": "r²SCAN with spin–orbit coupling", "program": "dft", "known_error": "In our tests on 11 semiconductors with no atom heavier than tellurium, r²SCAN's split-off energies were typically 5% under the measured ones (in Carrier and Wei, arXiv:cond-mat/0403409), while its gaps are usually too narrow, and its spin splittings have had only one test against measurement (Sakano et al., arXiv:1205.3005)."}, "notes": ["The bands, and so the gap, were made self-consistent with spin–orbit coupling, with no atom moved.", "Coordinates of k are in the reciprocal axes of the conventional cell.", "The remaining notes are on the crystal's structure and ground state.", "In a chromate or an alkali metal's vanadate, the gap in r²SCAN can be too wide, as four were by 15 to 23% in our tests."], "structure": {"cell": {"a": 8.316, "b": 19.302, "c": 5.159}, "sites": [["K", "4a", 0.0213, 0.2356, 0], ["K", "4a", 0.1777, 0.5504, 0.5276], ["Li", "4a", 0.0029, 0.0566, 0.5439], ["Li", "4a", 0.193, 0.3444, 0.5428], ["Cr", "4a", 0.2026, 0.6768, 0.0438], ["Cr", "4a", 0.2171, 0.927, 0.5384], ["O", "4a", 0.0284, 0.6494, 0.1524], ["O", "4a", 0.0535, 0.9612, 0.6726], ["O", "4a", 0.1343, 0.4796, 0.0847], ["O", "4a", 0.1539, 0.1253, 0.6508], ["O", "4a", 0.1914, 0.9185, 0.2215], ["O", "4a", 0.2033, 0.6781, 0.7285], ["O", "4a", 0.2333, 0.7556, 0.1544], ["O", "4a", 0.2446, 0.352, 0.1712]], "relaxed_in": "r²SCAN", "starting_structure": "a measured one from the Crystallography Open Database"}, "values": {"r²SCAN_gap_without_the_coupling_eV": 3.12, "r²SCAN_gap_with_the_coupling_eV": 3.12, "valence_top_at": "near k = (0, 0.08, 0.46)", "conduction_bottom_at": "near k = (0, 0.08, 0.46)", "valence_spin_splitting_meV": 0, "conduction_spin_splitting_meV": 0}, "ground_state": {"method": "r²SCAN", "program": "dft", "energy_above_hull_meV_per_atom": 0, "magnetic_order": "none"}, "notes_on_the_results": {"notes": ["Without the coupling, neither edge is a threefold level that lies clear of the other bands, so no split-off energy is given.", "Spins at the valence edge: the band's two branches lie within 1 meV of each other. The edge is a valley away from the k-points at which time reversal makes them meet, so it has no linear coefficient.", "Spins at the conduction edge: the band's two branches lie within 1 meV of each other. The edge lies 0.058 Å⁻¹ from the zone-boundary point k = (0, 0, 0.5), where time reversal makes them meet, and 1.0 meV lower than the band there. That is more than the splitting, so the edge has been moved by something else, and no linear coefficient describes it."]}, "run_times": {"this_property": ["r²SCAN+SOC single point with band energies (56 atoms, 12 k-points, with a search for the band edges over many further k-points): 5.5 min on 16 vCPUs (AMD EPYC)."]}}